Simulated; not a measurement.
{"formula": "SrWO4", "space_group": "I4_1/a", "property": "the optical frequencies, with the atoms that move in each", "method": {"name": "lattice dynamics at Γ, starting from the crystal as relaxed in r²SCANh", "program": "our DFT code", "run_in": "r²SCANh", "as_run": ["Our DFT code calculated the vibrations at Γ by perturbation theory in r²SCANh, for the relaxed crystal. The force constants come from a coarser k-mesh than usual, and are corrected by the change that r²SCAN shows between the two."], "in_general": "The harmonic frequencies at the zone centre of the primitive cell are calculated in the ground state's own method and magnetic order, for a metal or an insulator. They leave out the longitudinal shift, anharmonicity and the rest of the zone, so they can't show that a crystal is stable. Against 15 or more crystals' measurements, r²SCAN's and HSE06's highest frequency was typically 2 or 3% off, more if soft. Our DFT code gives the force constants, or VASP the forces on displaced atoms, from which our own scripts take them. The scripts impose the crystal's symmetry and the acoustic sum rule, and find the modes."}, "notes": ["Our DFT code calculated the vibrations at Γ by perturbation theory in r²SCANh, for the relaxed crystal. The force constants come from a coarser k-mesh than usual, and are corrected by the change that r²SCAN shows between the two."], "values": {"lowest_optical_vibration_at_Γ_in_cm⁻¹": 76, "highest_vibration_at_Γ_without_the_longitudinal_shift_in_cm⁻¹": 951}, "structure": {"origin_choice": 2, "cell": {"a": 5.423, "c": 11.91}, "sites": [["Sr", "4a", 0, 0.25, 0.125], ["W", "4b", 0, 0.25, 0.625], ["O", "16f", 0.1405, 0.0154, 0.7076]], "relaxed_in": "r²SCANh", "starting_structure": "a calculated one from the Materials Project"}, "notes_on_the_results": {"notes": ["Optical vibrations at Γ in cm⁻¹, each with the element that has the largest share of its kinetic energy: 76 (79% W), 104 (×2, 68% W), 134 (×2, 83% Sr), 136 (×2, 75% O), 143 (71% Sr), 153 (×2, 50% Sr), 165 (93% Sr), 197 (100% O), 242 (×2, 93% O), 245 (100% O), 256 (90% O), 310 (×2, 90% O), 338 (99% O), 340 (100% O), 381 (96% O), 385 (×2, 95% O), 414 (98% O), 417 (100% O), 810 (90% O), 812 (×2, 88% O), 818 (×2, 88% O), 852 (87% O), 948 (100% O), 951 (100% O). In a polar crystal these are the transverse frequencies.", "Each element's frequency in cm⁻¹, if one of its atoms moved in every primitive cell, all in step, with the other atoms held, as a root mean square over sites and directions: Sr 139, W 308 and O 534. The root mean square of all the frequencies at Γ, with the three acoustic ones as zero, is 457 cm⁻¹."]}, "run_times": {"this_calculation": ["Our DFT code, r²SCANh DFPT Γ-point phonons with their ground state (12 atoms, 32 k-points): 7.7 min on 16 vCPUs (AMD EPYC).", "Our DFT code, r²SCAN DFPT Γ-point phonons with their ground state, 2 runs (12 atoms): 9 s (32 k-points) and 13 s (75 k-points) on 16 vCPUs (AMD EPYC).", "Together these used 2.2 vCPU-hours."]}}